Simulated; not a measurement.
{"material": "amorphous C₇₂H₂₈ at 1.732 g/cm³", "family": "covalent amorphous films", "design": {"base": "C", "second": "H", "second_percent": 28, "third": null, "third_percent": 0, "fourth": null, "fourth_percent": 0, "packing": 61}, "nominal_atomic_percent": {"C": 72.0, "H": 28.0}, "method": "One cell of this glass, which learned potentials quenched from the melt and DFT then relaxed. One cell's values scatter about the glass's. Springs hindered gas molecules from forming while it was hot, and where there is Si they also hinder any O from bonding to C or H. The density is an input. So fast a quench leaves far more dangling bonds than a real film has, and the composition may really crystallise or unmix. VASP then calculated the cells in r²SCAN+rVV10 at one k-point, without spin. A cell counts as relaxed if no force is over 0.15 eV/Å. A learned potential proposes how the ions follow a strain or a field, and directions in which it slides are pinned. That can leave one cell's modulus a fifth too high. The moduli are Voigt's averages, an upper bound. Neighbours are counted within 0.4 Å of the sum of their covalent radii but not across four-membered rings, and their means are over the atoms other than hydrogen. The mean bond length averages each kind of bond's median, and leaves out bonds to hydrogen. The formation energy is from the elements' crystals and molecules, whose runs had their own cutoff and k-meshes, with no correction. The electrons' responses are plain r²SCAN's. The spectrum is of independent electrons on a finer mesh, with the empty bands raised by HSE06's shift. The index is at 633 nm, from ε∞ in a finite field, with that spectrum's dispersion. A defect's absorption can pull a cell's index below √ε∞.", "check_against_measurements": {"summary": "Against measurements on deposited films, at their measured densities, this method's mean error, and its root-mean-square error in a change, were: Young's modulus 15% high and 31% (9 cases, and 4 with no value); index 31% high and 76% (10 cases, and 7 with no value); dielectric constant κ 4% low and 23% (13 cases, and 1 with no value). Over amorphous materials of all sorts, they were 1% high and 2% for 50 bond lengths, and 1% high and 13% for 53 coordination numbers. The index did no better than predicting no change. No formation energy or thermal conductivity was compared.", "properties": {"Young's modulus": {"bar": "missed, with an error in a change of 31%, against a bar of 22% and 143% for predicting no change", "least_change_taken_as_resolved": "37%"}, "dielectric constant κ": {"bar": "missed, with an error in a change of 23%, against a bar of 15% and 40% for predicting no change", "least_change_taken_as_resolved": "27%"}, "mean bond length": {"bar": "missed, with an error in a change of 2.7% among films, against a bar of 2% and 22% for predicting no change", "least_change_taken_as_resolved": "4%"}, "mean coordination number": {"bar": "missed, with an error in a change of 13% (15% among films), against a bar of 10% and 69% for predicting no change", "least_change_taken_as_resolved": "17%"}}, "failed": {"refractive index": "an error in a change of 76%, against a bar of 3.5% and 18% for predicting no change"}}, "atoms_in_the_cell": {"C": 87, "H": 34}, "density_g_per_cm3": 1.732, "youngs_modulus_gpa": 116.574, "mean_coordination": 3.172, "mean_bond_length_angstrom": 1.424, "formation_energy_ev_per_atom": 0.178, "pressure_gpa": 2.662, "bulk_modulus_gpa": 74.719, "shear_modulus_gpa": 47.007, "failures": [], "structure_from_the_learned_potential": {"cubic_cell_side_angstrom": 10.114, "positions_angstrom": {"C": [[5.78, 7.173, 2.083], [7.711, 0.771, 4.716], [5.971, 4.954, 4.811], [3.997, 6.164, 4.603], [0.811, 5.071, 8.941], [7.839, 8.168, 3.779], [8.214, 5.78, 6.937], [5.695, 8.487, 2.606], [1.506, 2.72, 9.536], [8.338, 2.917, 1.69], [5.406, 9.57, 7.742], [7.935, 6.855, 3.255], [9.227, 4.849, 2.816], [3.614, 8.837, 1.384], [3.995, 3.148, 8.874], [4.608, 9.326, 2.24], [7.643, 2.317, 0.708], [5.1, 2.529, 8.197], [7.564, 8.738, 8.028], [6.699, 9.848, 8.339], [6.428, 2.787, 0.103], [1.269, 8.787, 4.884], [4.078, 10.007, 7.895], [5.155, 2.432, 6.844], [6.709, 9.003, 3.442], [4.851, 6.805, 1.11], [0.846, 7.536, 7.837], [1.36, 1.425, 9.11], [4.922, 6.794, 5.462], [1.587, 9.822, 7.278], [1.443, 2.028, 6.73], [8.457, 4.379, 6.518], [1.043, 0.42, 10.058], [3.342, 3.793, 2.459], [1.572, 2.275, 3.122], [1.352, 2.044, 1.732], [7.137, 6.533, 6.58], [6.654, 0.222, 3.841], [9.155, 6.122, 3.39], [0.8, 9.219, 9.639], [1.788, 3.406, 7.122], [6.967, 0.904, 9.039], [4.122, 3.487, 0.127], [1.864, 2.915, 0.767], [4.59, 4.383, 2.831], [2.553, 3.209, 3.452], [6.15, 2.043, 9.063], [3.382, 8.534, 6.091], [0.044, 8.002, 4.506], [0.986, 9.86, 5.911], [5.58, 1.037, 3.472], [6.904, 4.938, 2.165], [1.009, 8.808, 8.273], [0.064, 0.038, 2.182], [9.812, 0.411, 5.855], [4.75, 5.024, 4.097], [4.568, 0.54, 2.697], [9.83, 8.875, 1.673], [0.188, 6.748, 3.964], [9.988, 0.59, 3.502], [2.463, 7.96, 5.193], [5.64, 4.245, 1.925], [3.071, 9.497, 7.083], [3.591, 5.192, 7.696], [1.44, 6.301, 8.396], [6.87, 6.306, 2.5], [6.107, 6.059, 5.666], [2.744, 6.331, 8.074], [8.943, 8.704, 4.426], [0.79, 1.509, 4.031], [8.015, 1.056, 10.094], [3.753, 7.602, 0.807], [2.987, 3.868, 8.059], [0.798, 0.83, 1.281], [1.546, 6.128, 3.784], [1.598, 3.827, 8.585], [1.456, 1.111, 7.737], [3.049, 3.609, 1.09], [0.901, 1.331, 5.509], [4.644, 7.943, 6.148], [0.129, 8.408, 0.452], [8.129, 4.238, 2.226], [9.057, 0.067, 4.614], [2.709, 6.765, 4.501], [5.617, 8.44, 6.969], [6.893, 7.855, 7.177], [5.431, 3.54, 0.708]], "H": [[1.752, 6.051, 2.708], [7.833, 1.847, 4.568], [0.045, 4.303, 2.835], [9.235, 8.201, 2.233], [8.911, 6.257, 7.611], [8.041, 0.186, 0.64], [9.959, 7.404, 0.166], [3.739, 5.262, 6.616], [3.817, 0.605, 8.663], [1.5, 5.083, 4.099], [3.745, 1.168, 2.394], [0.796, 5.149, 10.038], [6.704, 4.195, 4.605], [4.978, 5.888, 0.565], [7.384, 0.636, 5.757], [1.568, 4.204, 6.42], [8.588, 8.662, 8.359], [1.574, 9.297, 3.957], [2.832, 3.361, 4.486], [2.782, 9.476, 1.141], [9.23, 3.896, 7.113], [9.883, 4.956, 8.658], [7.546, 3.784, 6.61], [8.773, 4.31, 5.471], [3.025, 7.246, 0.093], [5.565, 2.071, 3.793], [4.36, 2.813, 6.223], [9.014, 1.125, 9.659], [9.26, 0.589, 6.771], [0.719, 7.426, 6.768], [3.19, 7.293, 7.898], [4.594, 5.29, 8.113], [9.239, 2.434, 2.029], [5.991, 1.958, 6.361]]}}, "structure_relaxed_by_dft": {"cubic_cell_side_angstrom": 10.114, "positions_angstrom": {"C": [[5.762, 7.169, 2.089], [7.691, 0.781, 4.729], [6.027, 4.96, 4.787], [3.982, 6.127, 4.635], [0.801, 5.1, 8.948], [7.831, 8.172, 3.787], [8.256, 5.735, 6.909], [5.672, 8.482, 2.627], [1.479, 2.744, 9.541], [8.384, 2.95, 1.612], [5.435, 9.541, 7.721], [7.936, 6.86, 3.246], [9.239, 4.845, 2.83], [3.555, 8.814, 1.452], [3.998, 3.163, 8.889], [4.567, 9.313, 2.285], [7.686, 2.353, 0.619], [5.049, 2.482, 8.208], [7.585, 8.673, 8.064], [6.716, 9.818, 8.352], [6.442, 2.783, 0.059], [1.269, 8.803, 4.878], [4.103, 9.999, 7.867], [4.978, 2.237, 6.863], [6.693, 9.007, 3.454], [4.815, 6.799, 1.132], [0.821, 7.558, 7.824], [1.428, 1.438, 9.124], [4.919, 6.764, 5.464], [1.611, 9.835, 7.28], [1.46, 2.044, 6.746], [8.503, 4.332, 6.476], [1.099, 0.428, 10.081], [3.325, 3.814, 2.474], [1.561, 2.294, 3.142], [1.332, 2.075, 1.749], [7.181, 6.497, 6.572], [6.627, 0.225, 3.857], [9.156, 6.126, 3.397], [0.851, 9.226, 9.654], [1.823, 3.43, 7.127], [7.0, 0.891, 8.986], [4.113, 3.486, 0.153], [1.828, 2.951, 0.781], [4.581, 4.39, 2.836], [2.542, 3.226, 3.477], [6.136, 2.031, 9.043], [3.396, 8.541, 6.061], [0.043, 8.018, 4.504], [0.985, 9.878, 5.917], [5.539, 1.035, 3.504], [6.912, 4.931, 2.166], [1.041, 8.82, 8.273], [0.053, 0.061, 2.188], [9.806, 0.425, 5.87], [4.767, 5.022, 4.083], [4.518, 0.529, 2.744], [9.824, 8.897, 1.678], [0.187, 6.756, 3.972], [9.966, 0.61, 3.518], [2.464, 7.962, 5.18], [5.653, 4.221, 1.917], [3.094, 9.503, 7.056], [3.606, 5.226, 7.768], [1.428, 6.33, 8.391], [6.87, 6.304, 2.486], [6.145, 6.033, 5.647], [2.736, 6.367, 8.081], [8.935, 8.709, 4.437], [0.784, 1.514, 4.046], [8.133, 1.15, 9.933], [3.698, 7.589, 0.854], [2.983, 3.888, 8.084], [0.797, 0.85, 1.293], [1.544, 6.131, 3.778], [1.588, 3.857, 8.601], [1.507, 1.122, 7.75], [3.031, 3.628, 1.097], [0.902, 1.337, 5.522], [4.658, 7.933, 6.127], [0.134, 8.43, 0.454], [8.149, 4.233, 2.219], [9.043, 0.082, 4.623], [2.698, 6.76, 4.507], [5.644, 8.423, 6.953], [6.935, 7.819, 7.185], [5.432, 3.538, 0.713]], "H": [[1.751, 6.087, 2.694], [7.815, 1.859, 4.57], [0.064, 4.308, 2.845], [9.21, 8.224, 2.23], [8.961, 6.197, 7.591], [8.339, 0.281, 0.444], [9.933, 7.432, 0.162], [3.846, 5.283, 6.703], [3.837, 0.538, 8.686], [1.494, 5.075, 4.07], [3.68, 1.146, 2.445], [0.799, 5.187, 10.049], [6.76, 4.196, 4.579], [4.929, 5.883, 0.576], [7.373, 0.647, 5.776], [1.603, 4.23, 6.42], [8.597, 8.579, 8.432], [1.558, 9.331, 3.953], [2.829, 3.372, 4.513], [2.699, 9.439, 1.249], [9.263, 3.844, 7.09], [9.866, 4.974, 8.678], [7.585, 3.734, 6.535], [8.848, 4.271, 5.429], [2.957, 7.231, 0.152], [5.525, 2.071, 3.83], [4.154, 2.609, 6.27], [9.053, 1.382, 9.383], [9.255, 0.628, 6.785], [0.623, 7.44, 6.759], [3.171, 7.326, 7.853], [4.577, 5.322, 8.27], [9.331, 2.509, 1.883], [5.757, 1.691, 6.353]]}}, "run_times": ["melt and quenches on learned NEPs in LAMMPS, and an anneal on PET-MAD-S 1.6, 6 runs (121 to 122 atoms): 5,834 to 12,672 s each on 4 vCPUs (AMD EPYC).", "r²SCAN+rVV10 relaxation in VASP, 6 runs (121 to 122 atoms): 311 to 1,664 s each on 16 vCPUs (AMD EPYC, Intel Xeon).", "r²SCAN response to a field in VASP (122 atoms): 3,336 s on 16 vCPUs (AMD EPYC).", "a step, with no result, 2 runs: 300 to 4,111 s each on 16 vCPUs (Intel Xeon).", "r²SCAN+rVV10 elastic constants in VASP, 6 runs (121 to 122 atoms): 596 to 1,223 s each on 16 vCPUs (AMD EPYC).", "HSE06 levels in VASP, 4 runs (121 to 122 atoms): 83 to 561 s each on 16 vCPUs (AMD EPYC, Intel Xeon).", "r²SCAN optical spectrum in VASP, 4 runs (121 to 122 atoms): 289 to 645 s each on 16 vCPUs (AMD EPYC, Intel Xeon).", "r²SCAN response to a field in VASP, with no result, 3 runs: 48 to 60 s each on 16 vCPUs (Intel Xeon)."]}